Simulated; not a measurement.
{"formula": "C8H12F6N3P", "space_group": "P-1", "property": "electric field gradients and quadrupole couplings", "method": {"name": "r²SCAN+rVV10", "program": "dft", "known_error": "In our tests on 74 crystals, 83 quadrupole couplings of various elements lay typically 10% from the measured ones, and within 25% four times in five, though small ones can be far off."}, "notes": ["The gradients are for atoms at rest. Vzz is the tensor's principal value of largest size. A coupling is the size of eQVzz/h, for the isotope's tabulated quadrupole moment Q (Stone, IAEA, INDC(NDS)-0833, 2021). A site's number counts its element's sites in the structure's order.", "Our tests had no ²H, and no ¹⁴N in a molecule. Where water or a CH₃, NH₃ or NH₄ group turns, a measured coupling is an average, and can be far smaller.", "The remaining notes are on the crystal's structure and ground state.", "In a crystal of molecules, the gap in r²SCAN+rVV10 was typically 35 to 45% narrower than by G₀W₀ in our tests."], "caution": "Some of these results are doubtful; see the notes after them.", "structure": {"cell": {"a": 7.845, "b": 7.888, "c": 9.297, "alpha": 87.57, "beta": 86.11, "gamma": 76.19}, "sites": [["C", "2i", 0.0017, 0.2937, 0.1206], ["C", "2i", 0.1075, 0.7221, 0.7384], ["C", "2i", 0.1975, 0.2573, 0.1416], ["C", "2i", 0.2915, 0.6872, 0.768], ["C", "2i", 0.3004, 0.9995, 0.3026], ["C", "2i", 0.315, 0.9421, 0.0717], ["C", "2i", 0.3693, 0.7885, 0.1461], ["C", "2i", 0.4018, 0.7039, 0.4095], ["H", "2i", 0.0236, 0.7931, 0.9594], ["H", "2i", 0.0401, 0.573, 0.9218], ["H", "2i", 0.07, 0.8524, 0.6884], ["H", "2i", 0.0901, 0.6283, 0.6606], ["H", "2i", 0.2256, 0.3296, 0.2306], ["H", "2i", 0.2674, 0.2939, 0.0444], ["H", "2i", 0.2797, 0.068, 0.4025], ["H", "2i", 0.302, 0.9709, 0.9582], ["H", "2i", 0.3057, 0.624, 0.4213], ["H", "2i", 0.3988, 0.7772, 0.5064], ["H", "2i", 0.4148, 0.6562, 0.111], ["H", "2i", 0.4669, 0.3774, 0.6119], ["P", "2i", 0.1229, 0.2281, 0.6803], ["N", "2i", 0.2727, 0.0719, 0.1717], ["N", "2i", 0.3588, 0.8279, 0.2896], ["N", "2i", 0.4366, 0.6579, 0.7975], ["F", "2i", 0.0134, 0.1421, 0.575], ["F", "2i", 0.0512, 0.6231, 0.2775], ["F", "2i", 0.0742, 0.1045, 0.8127], ["F", "2i", 0.1735, 0.3492, 0.5469], ["F", "2i", 0.2342, 0.3127, 0.7857], ["F", "2i", 0.2987, 0.0774, 0.6388]], "relaxed_in": "r²SCAN+rVV10", "starting_structure": "a measured one from the Crystallography Open Database"}, "values": {"sites": {"C1": {"Vzz_1e21_V_per_m2": 1.33, "asymmetry": 0.91}, "C2": {"Vzz_1e21_V_per_m2": 2.12, "asymmetry": 0.49}, "C3": {"Vzz_1e21_V_per_m2": 4.06, "asymmetry": 0.26}, "C4": {"Vzz_1e21_V_per_m2": -4.1, "asymmetry": 0.01}, "C5": {"Vzz_1e21_V_per_m2": -1.85, "asymmetry": 0.21}, "C6": {"Vzz_1e21_V_per_m2": -2.54, "asymmetry": 0.5}, "C7": {"Vzz_1e21_V_per_m2": -2.58, "asymmetry": 0.41}, "C8": {"Vzz_1e21_V_per_m2": 4.15, "asymmetry": 0.04}, "H1": {"Vzz_1e21_V_per_m2": 2.7, "asymmetry": 0.04, "isotope": "2H", "quadrupole_coupling_size_MHz": 0.186, "highest_NQR_line_MHz": 0.142}, "H2": {"Vzz_1e21_V_per_m2": 2.78, "asymmetry": 0.05, "isotope": "2H", "quadrupole_coupling_size_MHz": 0.192, "highest_NQR_line_MHz": 0.147}, "H3": {"Vzz_1e21_V_per_m2": 2.67, "asymmetry": 0.06, "isotope": "2H", "quadrupole_coupling_size_MHz": 0.184, "highest_NQR_line_MHz": 0.141}, "H4": {"Vzz_1e21_V_per_m2": 2.65, "asymmetry": 0.05, "isotope": "2H", "quadrupole_coupling_size_MHz": 0.183, "highest_NQR_line_MHz": 0.139}, "H5": {"Vzz_1e21_V_per_m2": 2.69, "asymmetry": 0.09, "isotope": "2H", "quadrupole_coupling_size_MHz": 0.186, "highest_NQR_line_MHz": 0.143}, "H6": {"Vzz_1e21_V_per_m2": 2.7, "asymmetry": 0.09, "isotope": "2H", "quadrupole_coupling_size_MHz": 0.187, "highest_NQR_line_MHz": 0.144}, "H7": {"Vzz_1e21_V_per_m2": 2.81, "asymmetry": 0.12, "isotope": "2H", "quadrupole_coupling_size_MHz": 0.194, "highest_NQR_line_MHz": 0.151}, "H8": {"Vzz_1e21_V_per_m2": 2.91, "asymmetry": 0.1, "isotope": "2H", "quadrupole_coupling_size_MHz": 0.201, "highest_NQR_line_MHz": 0.156}, "H9": {"Vzz_1e21_V_per_m2": 2.71, "asymmetry": 0.08, "isotope": "2H", "quadrupole_coupling_size_MHz": 0.187, "highest_NQR_line_MHz": 0.144}, "H10": {"Vzz_1e21_V_per_m2": 2.76, "asymmetry": 0.09, "isotope": "2H", "quadrupole_coupling_size_MHz": 0.19, "highest_NQR_line_MHz": 0.147}, "H11": {"Vzz_1e21_V_per_m2": 2.9, "asymmetry": 0.09, "isotope": "2H", "quadrupole_coupling_size_MHz": 0.201, "highest_NQR_line_MHz": 0.155}, "H12": {"Vzz_1e21_V_per_m2": 2.77, "asymmetry": 0.09, "isotope": "2H", "quadrupole_coupling_size_MHz": 0.192, "highest_NQR_line_MHz": 0.148}, "P": {"Vzz_1e21_V_per_m2": -0.154, "asymmetry": 0.18}, "N1": {"Vzz_1e21_V_per_m2": -4.15, "asymmetry": 0.08, "Vzz_axis": "at 88° to its shortest bond (to C)", "isotope": "14N", "quadrupole_coupling_size_MHz": 2.05, "highest_NQR_line_MHz": 1.58}, "N2": {"Vzz_1e21_V_per_m2": -4.24, "asymmetry": 0.02, "Vzz_axis": "at 89° to its shortest bond (to C)", "isotope": "14N", "quadrupole_coupling_size_MHz": 2.1, "highest_NQR_line_MHz": 1.58}, "N3": {"Vzz_1e21_V_per_m2": -7.82, "asymmetry": 0.06, "Vzz_axis": "towards a neighbouring C", "isotope": "14N", "quadrupole_coupling_size_MHz": 3.86, "highest_NQR_line_MHz": 2.95}, "F1": {"Vzz_1e21_V_per_m2": 18.8, "asymmetry": 0.01}, "F2": {"Vzz_1e21_V_per_m2": 19.1, "asymmetry": 0.01}, "F3": {"Vzz_1e21_V_per_m2": 18.9, "asymmetry": 0.02}, "F4": {"Vzz_1e21_V_per_m2": 19.0, "asymmetry": 0.04}, "F5": {"Vzz_1e21_V_per_m2": 19.0, "asymmetry": 0.01}, "F6": {"Vzz_1e21_V_per_m2": 18.8, "asymmetry": 0.03}}}, "ground_state": {"method": "r²SCAN+rVV10", "program": "dft", "energy_above_hull_meV_per_atom": 169, "magnetic_order": "none"}, "notes_on_the_results": {"notes": ["By Löwdin's projections, N1's p orbital along the axis of Vzz holds 1.43 electrons, and the two across it 1.20 each on average; N2's p orbital along the axis of Vzz holds 1.42 electrons, and the two across it 1.19 each on average; N3's p orbital along the axis of Vzz holds 1.50 electrons, and the two across it 1.13 each on average. These counts move charge from anions to cations, so they compare only between sites with like neighbours, and to about 0.03 electron. In our tests such counts followed large changes of a gradient, but not always those of about 10%.", "Where the asymmetry is near 1, Vzz's sign and axis say little.", "The remaining notes are on the crystal's structure and ground state.", "Its volume ends 7% smaller than in the measured structure from which it began. The calculation leaves out thermal and zero-point expansion."]}, "run_times": {"this_property": ["r²SCAN+rVV10 single point with electric field gradients (60 atoms, 80 k-points): 22 s on 16 vCPUs (AMD EPYC).", "r²SCAN+rVV10 single point (60 atoms, 80 k-points): 45 s on 16 vCPUs (AMD EPYC).", "Together these used 18 vCPU-minutes."]}}